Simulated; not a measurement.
{"formula": "CuMn(PO4)2", "space_group": "P1", "property": "band gap", "method": {"name": "HSE06, without phonons or spin–orbit coupling", "program": "dft", "known_error": "In our tests on 44 magnetic insulators of 3d metals, HSE06 missed the measured gap, mostly an edge of absorption, by 0.7 eV on average, and was usually too wide."}, "notes": ["The least direct gap is taken within one spin.", "HSE06's band edges were sought on its k-mesh, at points where the ground state's bands lie at or near their edges, and where its own levels pointed to a narrower gap. So a place that symmetry doesn't fix is usually taken from those bands, and is only rough.", "HSE06 can hold up moments and open a false gap in a compound that is really a metal, as many with one d electron or a mixed valence are.", "Coordinates of k are in the reciprocal axes of the conventional cell.", "The remaining notes are on the crystal's structure and ground state.", "r²SCAN binds monovalent Cu in oxides too weakly against divalent Cu and the metal, by about 0.1 eV for each Cu atom in our test against measurement. So it makes Cu₂O unstable against CuO and Cu, though the real one is stable.", "r²SCAN+U can choose the wrong magnetic order, or give one to a crystal that really has none.", "With a U, an order of the d orbitals can distort a crystal far more than it really does."], "caution": "The crystal's structure or ground state is in some doubt; see the notes after the results.", "values": {"band_gap_eV": 1.11, "gap_type": "indirect", "valence_top_at": "zone-boundary point k = (0, 0, 0.5)", "conduction_bottom_at": "zone-boundary point k = (0.5, −0.5, 0.5)", "least_direct_gap_eV": 1.22, "least_direct_gap_at": "near k = (−0.11, 0.3, 0.07)", "sizes_of_the_largest_moments_within_atomic_spheres_μB": {"Mn": 3.25, "Cu": 1.19, "O": 0.13}}, "structure": {"cell": {"a": 8.205, "b": 8.231, "c": 8.412, "alpha": 117.84, "beta": 92.12, "gamma": 118.52}, "sites": [["Cu", "1a", 0, 0, 0], ["Cu", "1a", 0.14, 0.716, 0.8534], ["Cu", "1a", 0.641, 0.7185, 0.3626], ["Mn", "1a", 0.276, 0.4275, 0.7086], ["Mn", "1a", 0.4973, 0.9983, 0.4966], ["Mn", "1a", 0.7742, 0.4213, 0.2014], ["P", "1a", 0.0977, 0.9279, 0.6056], ["P", "1a", 0.1848, 0.5061, 0.104], ["P", "1a", 0.3891, 0.2286, 0.3218], ["P", "1a", 0.5861, 0.9199, 0.8141], ["P", "1a", 0.6859, 0.4944, 0.881], ["P", "1a", 0.8853, 0.1957, 0.3852], ["O", "1a", 0.0248, 0.5335, 0.1636], ["O", "1a", 0.0513, 0.3823, 0.5815], ["O", "1a", 0.1054, 0.8987, 0.774], ["O", "1a", 0.136, 0.154, 0.674], ["O", "1a", 0.1655, 0.2959, 0.0563], ["O", "1a", 0.1919, 0.5334, 0.9305], ["O", "1a", 0.2238, 0.0342, 0.131], ["O", "1a", 0.2529, 0.901, 0.524], ["O", "1a", 0.3266, 0.3491, 0.4802], ["O", "1a", 0.3828, 0.7299, 0.7935], ["O", "1a", 0.3902, 0.6988, 0.2666], ["O", "1a", 0.4736, 0.121, 0.37], ["O", "1a", 0.5209, 0.5214, 0.8418], ["O", "1a", 0.5466, 0.4109, 0.2983], ["O", "1a", 0.5551, 0.8778, 0.6115], ["O", "1a", 0.6038, 0.1256, 0.965], ["O", "1a", 0.6472, 0.2715, 0.7273], ["O", "1a", 0.7022, 0.5291, 0.0786], ["O", "1a", 0.7257, 0.0269, 0.4246], ["O", "1a", 0.7543, 0.898, 0.8442], ["O", "1a", 0.8215, 0.3192, 0.3418], ["O", "1a", 0.8851, 0.6712, 0.8911], ["O", "1a", 0.8937, 0.7543, 0.4494], ["O", "1a", 0.9322, 0.0539, 0.2293]], "relaxed_in": "r²SCAN+U (U = 1.7 eV on Mn)", "starting_structure": "a calculated one from the Alexandria database"}, "ground_state": {"method": "r²SCAN+U", "program": "dft", "energy_above_hull_meV_per_atom": 66, "band_gap_eV": 0.0, "magnetic_order": "ferrimagnetic", "kind_of_order_is_decided_in_this_method": false}, "notes_on_the_results": {"notes": ["Both edges belong to the spin of the negative moments.", "The structure was relaxed as a metal's, since r²SCAN+U leaves it no gap.", "The remaining notes are on the crystal's structure and ground state.", "The crystal's relaxation began in space group R3 with 36 atoms in the primitive cell, and didn't keep that symmetry.", "Another structure of this formula, one from the Materials Project in space group P2_1/m, lies 19 meV per atom below the crystal.", "The magnetic order is undecided, since the lowest states are too close to rank with confidence.", "The crystal comes out as a metal with its U, which suits insulators: a U favours moments, and an order of charges or orbitals that would open a gap can be missed."]}, "run_times": {"this_property": ["HSE06 single point with band energies, 2 runs (36 atoms, 48 k-points, spin-polarised): 3.5 min (bands at 5 k-points) and 4.5 min (bands at 14 k-points) on 32 vCPUs (Intel Xeon)."]}}